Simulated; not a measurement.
{"formula": "BaWO4", "space_group": "I4_1/a", "property": "how the gap and the moments change with volume and pressure", "method": {"name": "a calculation under pressure, starting from the crystal as relaxed in vdW-DF-cx", "program": "VASP 6.6.1", "run_in": "vdW-DF-cx", "as_run": ["VASP calculated the response to pressure, in vdW-DF-cx."], "in_general": "The crystal is held at 2% less and more volume, or 1% if its gap is narrow, with its shape and atoms relaxed, in the ground state's own method and magnetic order. The gap is that method's own, and not a hybrid's. No slope counts where the two sides differ widely, as when another band edge or spin state takes over. Our DFT code or VASP gives each cell's forces, stress, moments and levels. Our DFT code relaxes the atoms, and our own scripts do so for VASP, whose stress they correct for its cutoff. They also choose the cells and take differences."}, "structure": {"origin_choice": 2, "cell": {"a": 5.615, "c": 12.618}, "sites": [["Ba", "4a", 0, 0.25, 0.125], ["W", "4b", 0, 0.25, 0.625], ["O", "16f", 0.1278, 0.018, 0.7044]], "relaxed_in": "vdW-DF-cx", "starting_structure": "a calculated one from the Materials Project"}, "values": {"gap's_slope_with_the_logarithm_of_the_volume_in_eV": 0.37, "gap's_slope_with_pressure_in_meV_per_GPa": -6.0, "least_direct_gap's_slope_with_the_logarithm_of_the_volume_in_eV": -0.14, "growth_of_the_moments_for_1%_more_volume_in_%": null, "bulk_modulus_under_hydrostatic_pressure_in_GPa": 62}, "notes_on_the_results": {"notes": ["VASP calculated the response to pressure, in vdW-DF-cx.", "Under pressure: with 2% less and more volume (steps of 0.02 in ln V), and the shape and atoms relaxed, the pressure changes by +1.30 and −1.17 GPa, which is a bulk modulus of 61.7 GPa. Each 1% of volume changes a by 0.27% and c by 0.47%.", "The vdW-DF-cx gap changes by −8 meV when squeezed and by +7 meV when stretched, so dE/d ln V is 0.37 eV and dE/dP is −6.0 meV per GPa.", "The least direct gap changes by +3 meV when squeezed and by −3 meV when stretched, so its dE/d ln V is −0.14 eV and its dE/dP is 2.2 meV per GPa."]}, "run_times": {"this_calculation": ["The learned potential PET-OMat, finite-difference Hessian to precondition DFT's relaxation, 7 runs (12 atoms): 9 to 10 s each on 4 vCPUs (AMD EPYC), summing to 65 s.", "VASP, vdW-DF-cx relaxation in a fixed cell, 7 runs (12 atoms, 200 k-points): from 98 s (1 step) to 6.7 min (4 steps) on 16 vCPUs, summing to 24 min.", "VASP, vdW-DF-cx single point with band energies, 3 runs (12 atoms, 4×4×4 k-mesh): from 99 s (bands at 44 k-points) to 2.2 min (bands at 24 k-points) on 16 vCPUs (AMD EPYC), summing to 5.7 min.", "Together these used 8.0 vCPU-hours."]}}